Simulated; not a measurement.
{"formula": "CsSnPS4", "space_group": "Pnma", "property": "refractive index and optical absorption", "method": {"name": "r²SCAN+rVV10 by independent particles, moved to HSE06's gap, without excitons, local fields, phonons or spin–orbit coupling", "program": "dft", "known_error": "In our tests on 54 crystals with direct gaps over 1.2 eV, it missed the refractive index measured below the gap by 3% on average, while Abbe numbers were about a quarter too high, and absorption near the edge was often only half the measured."}, "notes": ["Local fields, which are strong in a molecule or a molecular ion, would lower the index most along its bonds, and can halve the birefringence.", "The onsets share the error of HSE06's gap. In our tests on 150 semiconductors to which it gave 1 to 4 eV, HSE06 missed the measured gap by 0.3 eV on average, and was up to about 1 eV too narrow in ionic ones.", "Coordinates of k are in the reciprocal axes of the conventional cell.", "The remaining notes are on the crystal's structure and ground state.", "The gap in r²SCAN+rVV10 is typically 20 to 30% too narrow, by our tests."], "caution": "The crystal's structure or ground state is in some doubt; see the notes after the results.", "structure": {"cell": {"a": 18.311, "b": 6.667, "c": 6.194}, "sites": [["Cs", "4c", 0.204, 0.25, 0.1156], ["Sn", "4c", 0.5009, 0.25, 0.7867], ["P", "4c", 0.4043, 0.25, 0.3093], ["S", "4c", 0.0169, 0.25, 0.1445], ["S", "4c", 0.3522, 0.25, 0.5955], ["S", "8d", 0.1217, 0.4992, 0.6351]], "relaxed_in": "r²SCAN+rVV10", "starting_structure": "a calculated one from the Materials Project"}, "values": {"refractive_index_at_long_wavelengths": 2.4, "electronic_permittivity": 5.78, "refractive_index_at_589_nm": 2.59, "refractive_index_at_589_nm_by_polarisation": {"along a": 2.48, "along b": 2.61, "along c": 2.68}, "birefringence_at_long_wavelengths": 0.092, "birefringence_at_589_nm": 0.209, "abbe_number": null, "onset_of_direct_absorption_at_1_per_μm_eV": 2.61, "onset_above_band_gap_eV": 0.05, "onset_of_direct_absorption_at_10_per_μm_eV": 3.39, "direct_absorption_at_589_nm_per_μm": 0, "efficiency_of_an_ideal_solar_cell_0.5_μm_thick_by_direct_absorption_percent": 10.2}, "ground_state": {"method": "r²SCAN+rVV10", "program": "dft", "energy_above_hull_meV_per_atom": 16, "magnetic_order": "none"}, "notes_on_the_results": {"notes": ["Every transition is moved up by 0.45 eV, which makes the least direct gap 2.61 eV, as in HSE06. The band gap in HSE06 is 2.57 eV, and without phonons nothing is absorbed between the two.", "The transition across r²SCAN+rVV10's least direct gap, at the zone-boundary point k = (0, 0, 0.5), is weak: its Kane energy 2|p|²/m is 0.81 eV, as a mean over polarisations (0.00 along a, 0.00 along b and 2.4 along c). Several states lie at each end, and the Kane energy is summed over those at one end. The first transition at that point whose mean Kane energy is 1 eV or more lies 1.18 eV higher.", "Some polarisation reaches 1 per μm at 2.61 eV, and at 3.26 eV all of them do, a spread of 0.65 eV. By axis, it is first reached at 3.26 eV along a, 2.72 eV along b and 2.61 eV along c.", "Up to 10 eV, the mean ε₂, smoothed, has peaks of 1.1 at 2.7 eV, 8.1 at 5.2 eV and 5.5 at 8.0 eV.", "The mean index rises by 0.2879 from 656 to 486 nm, for an Abbe number of 5.5, which doesn't count, since the crystal absorbs at or near those wavelengths.", "Sunlight (AM1.5G) offers 5.4 mA/cm² above the band gap of 2.57 eV, of which a film 500 nm thick on a mirror, with no reflection at its front, absorbs 4.9. With only the radiative loss of a perfect absorber with that gap, a film's efficiency would be 10.2%.", "The remaining notes are on the crystal's structure and ground state.", "The crystal's relaxation moved far from the starting structure."]}, "run_times": {"this_property": ["HSE06 single point with band energies (28 atoms, 12 k-points, bands at 7 k-points): 38 s on 32 vCPUs (AMD EPYC).", "r²SCAN+rVV10 single point with independent-particle optics, 2 runs (28 atoms, 24 k-points): 19 s (1 k-point for the optics, 50 empty bands) and 7.0 min (135 empty bands) on 16 vCPUs (AMD EPYC).", "Together these used 2.3 vCPU-hours."]}}